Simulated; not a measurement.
{"formula": "Ba6Ti2Nb10Si8O51", "space_group": "P1", "property": "refractive index and optical absorption", "method": {"name": "r²SCAN by independent particles, moved to HSE06's gap, without excitons, local fields, phonons or spin–orbit coupling", "program": "dft", "known_error": "In our tests on 54 crystals with direct gaps over 1.2 eV, it missed the refractive index measured below the gap by 3% on average, while Abbe numbers were about a quarter too high, and absorption near the edge was often only half the measured."}, "notes": ["The onsets share the error of HSE06's gap. In our tests on 35 oxides of early transition metals to which it gave over 4 eV, HSE06's gap was always wider than the measured one, mostly an edge of absorption, by 1.0 eV on average.", "Coordinates of k are in the reciprocal axes of the conventional cell.", "The remaining notes are on the crystal's structure and ground state.", "In a wide-gap oxide of Ti, V, Nb, Ta, Mo or W, the gap in r²SCAN is typically 0 to 15% below the measured edge of absorption, by our tests."], "structure": {"cell": {"a": 8.98, "b": 11.924, "c": 11.933, "alpha": 82.59, "beta": 67.96, "gamma": 67.97}, "sites": [["Ba", "1a", 0, 0, 0], ["Ba", "1a", 0.0003, 0.5022, 0.5029], ["Ba", "1a", 0.4038, 0.1971, 0.1958], ["Ba", "1a", 0.4102, 0.6965, 0.6962], ["Ba", "1a", 0.5889, 0.4032, 0.4017], ["Ba", "1a", 0.5956, 0.8981, 0.8978], ["Ti", "1a", 0.0006, 0.6762, 0.964], ["Ti", "1a", 0.0006, 0.9699, 0.6737], ["Nb", "1a", -0.0006, 0.4421, 0.1917], ["Nb", "1a", 0.2345, 0.7048, 0.4655], ["Nb", "1a", 0.238, 0.4475, 0.7188], ["Nb", "1a", 0.238, 0.1998, 0.9581], ["Nb", "1a", 0.2416, 0.9404, 0.213], ["Nb", "1a", 0.7577, 0.061, 0.3337], ["Nb", "1a", 0.7609, 0.3187, 0.0774], ["Nb", "1a", 0.7627, 0.5662, 0.8374], ["Nb", "1a", 0.7664, 0.8219, 0.5822], ["Nb", "1a", 0.9994, 0.195, 0.4363], ["Si", "1a", 0.3254, 0.012, 0.7151], ["Si", "1a", 0.3253, 0.7188, 0.0083], ["Si", "1a", 0.3301, 0.2181, 0.5129], ["Si", "1a", 0.3292, 0.5171, 0.2152], ["Si", "1a", 0.6703, 0.3839, 0.6781], ["Si", "1a", 0.6707, 0.682, 0.3806], ["Si", "1a", 0.6751, 0.8803, 0.1704], ["Si", "1a", 0.6753, 0.1741, 0.8766], ["O", "1a", -0.0001, 0.5851, 0.0894], ["O", "1a", 0.0004, 0.7436, 0.4754], ["O", "1a", -0.0001, 0.2436, 0.9759], ["O", "1a", 0.0023, 0.3112, 0.3078], ["O", "1a", 0.169, 0.8291, 0.5785], ["O", "1a", 0.1698, 0.5793, 0.8255], ["O", "1a", 0.1748, 0.9562, 0.7428], ["O", "1a", 0.1755, 0.7461, 0.9519], ["O", "1a", 0.1813, 0.0683, 0.3265], ["O", "1a", 0.1817, 0.3315, 0.0663], ["O", "1a", 0.1783, 0.462, 0.245], ["O", "1a", 0.1809, 0.2476, 0.4564], ["O", "1a", 0.2323, 0.0863, 0.0806], ["O", "1a", 0.234, 0.582, 0.5783], ["O", "1a", 0.2752, 0.3159, 0.8151], ["O", "1a", 0.2746, 0.8138, 0.3131], ["O", "1a", 0.2977, 0.8472, 0.0619], ["O", "1a", 0.298, 0.0656, 0.8426], ["O", "1a", 0.3075, 0.344, 0.5662], ["O", "1a", 0.3087, 0.5682, 0.3408], ["O", "1a", 0.3215, 0.617, 0.1107], ["O", "1a", 0.3229, 0.1133, 0.612], ["O", "1a", 0.4883, 0.4393, 0.6561], ["O", "1a", 0.489, 0.6603, 0.4347], ["O", "1a", 0.4927, 0.9326, 0.1487], ["O", "1a", 0.4948, 0.1507, 0.929], ["O", "1a", 0.5081, 0.9008, 0.68], ["O", "1a", 0.5092, 0.683, 0.8973], ["O", "1a", 0.5078, 0.4013, 0.1756], ["O", "1a", 0.5104, 0.1794, 0.3974], ["O", "1a", 0.6783, 0.2746, 0.7728], ["O", "1a", 0.6794, 0.7769, 0.2712], ["O", "1a", 0.698, 0.4971, 0.7182], ["O", "1a", 0.6973, 0.721, 0.4941], ["O", "1a", 0.6982, 0.996, 0.2117], ["O", "1a", 0.6979, 0.2153, 0.9919], ["O", "1a", 0.7244, 0.9512, 0.4508], ["O", "1a", 0.7255, 0.4532, 0.952], ["O", "1a", 0.7678, 0.7001, 0.6962], ["O", "1a", 0.7668, 0.2009, 0.1954], ["O", "1a", 0.8173, 0.3379, 0.5461], ["O", "1a", 0.8179, 0.55, 0.3346], ["O", "1a", 0.8206, 0.1585, 0.4158], ["O", "1a", 0.8198, 0.4208, 0.1569], ["O", "1a", 0.8264, 0.8338, 0.0393], ["O", "1a", 0.8282, 0.0435, 0.83], ["O", "1a", 0.8289, 0.6643, 0.9114], ["O", "1a", 0.8293, 0.9156, 0.6624], ["O", "1a", 1.0008, 0.0939, 0.5804], ["O", "1a", 1.0004, 0.4792, 0.7406], ["O", "1a", 0.9998, 0.9796, 0.2407]], "relaxed_in": "r²SCAN", "starting_structure": "a calculated one from the Materials Project"}, "values": {"refractive_index_at_long_wavelengths": 1.95, "electronic_permittivity": 3.79, "refractive_index_at_589_nm": 2.0, "refractive_index_at_589_nm_by_polarisation": {"at 29° from c": 1.98, "nearly perpendicular to the bc plane": 1.98, "at 36° from b": 2.04}, "birefringence_at_long_wavelengths": 0.057, "birefringence_at_589_nm": 0.062, "abbe_number": 26, "onset_of_direct_absorption_at_1_per_μm_eV": 4.6, "onset_above_band_gap_eV": 0.28, "onset_of_direct_absorption_at_10_per_μm_eV": 5.12, "direct_absorption_at_589_nm_per_μm": 0, "efficiency_of_an_ideal_solar_cell_0.5_μm_thick_by_direct_absorption_percent": 0.0}, "ground_state": {"method": "r²SCAN", "program": "dft", "energy_above_hull_meV_per_atom": 4, "magnetic_order": "none"}, "notes_on_the_results": {"notes": ["Every transition is moved up by 1.01 eV, which makes the least direct gap 4.34 eV, as in HSE06. The band gap in HSE06 is 4.32 eV, and without phonons nothing is absorbed between the two. The calculated cell is nearly 2 copies of a smaller one, whose bands it folds together, so the least direct gap here may be an indirect gap of that smaller cell.", "The transition across r²SCAN's least direct gap, at a point near k = (0.2, 0.01, 0.01) in this cell's folded zone, is weak: its Kane energy 2|p|²/m is 0.01 eV, as a mean over polarisations. The first transition at that point whose mean Kane energy is 1 eV or more lies 0.98 eV higher.", "Some polarisation reaches 1 per μm at 4.51 eV, and at 4.75 eV all of them do, a spread of 0.24 eV. The first polarisation lies at 34° from b and the last at 58° from a, 79° apart.", "Up to 11 eV, the mean ε₂, smoothed by 0.1 eV, has peaks of 5.4 at 5.6 eV, 5.3 at 6.4 eV and 3.9 at 10.4 eV."]}, "run_times": {"this_property": ["HSE06 single point with band energies (77 atoms, 6 k-points, bands at 8 k-points): 4.1 min on 32 vCPUs (Intel Xeon).", "r²SCAN single point with independent-particle optics (77 atoms, 18 k-points, 598 bands, k·p interpolation between the k-points): 2.4 min on 16 vCPUs (AMD EPYC).", "r²SCAN single point with independent-particle optics (77 atoms, 18 k-points, 1 k-point for the optics, 210 empty bands): 4.8 min on 16 vCPUs (Intel Xeon).", "Together these used 4.1 vCPU-hours."]}}